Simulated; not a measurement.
{"material": "amorphous Si₅₄B₃₅Zr₁₁ oxynitride with 11% N", "family": "silicate glasses and oxynitrides", "design": {"base": "Si", "second": "B", "second_percent": 35, "third": "Zr", "third_percent": 11, "fourth": null, "fourth_percent": 0, "nitrogen": 11}, "nominal_atomic_percent": {"B": 12.82, "N": 6.97, "O": 56.4, "Si": 19.78, "Zr": 4.03}, "method": "One cell of this glass, which learned potentials quenched from the melt and DFT then relaxed. One cell's values scatter about the glass's. Springs kept the hot anions from pairing. So fast a quench leaves more disorder than a real glass has, and the composition may really crystallise or unmix. VASP then calculated the cells in r²SCAN+rVV10 at one k-point, without spin. A cell counts as relaxed if no force is over 0.15 eV/Å. A learned potential proposes how the ions follow a strain or a field, and directions in which it slides are pinned. That can leave one cell's modulus a fifth too high. The moduli are Voigt's averages, an upper bound. Neighbours are counted within 1.32 times the cation's usual distance to its three nearest anions, and their means are over the cations. The mean bond length averages each kind of bond's median. The formation energy is from the elements' crystals and molecules, whose runs had their own cutoff and k-meshes, with no correction. The electrons' responses are plain r²SCAN's. The spectrum is of independent electrons on a finer mesh, with the empty bands raised by HSE06's shift. Tauc's line is fitted where α is 30,000 to 200,000 per cm, and no gap is given where it ends well below the cells' lowest transitions. The index is at 633 nm, from ε∞ in a finite field, with that spectrum's dispersion.", "check_against_measurements": {"summary": "Against measurements on dense films and bulk glasses of oxides and oxynitrides, this method's mean error, and its root-mean-square error in a change, were: density 1% low and 5% (45 cases); Young's modulus 18% low and 21% (29 cases); index 1% high and 3% (34 cases); dielectric constant κ 3% low and 37% (76 cases); Tauc gap 13% low and 23% (31 cases, and 1 with no value). Over amorphous materials of all sorts, they were 1% high and 2% for 50 bond lengths, and 1% high and 13% for 53 coordination numbers. No formation energy or thermal conductivity was compared.", "properties": {"density": {"bar": "met", "least_change_taken_as_resolved": "12%"}, "Young's modulus": {"bar": "missed, with an error in a change of 21% (23% among films), against a bar of 11% and 64% for predicting no change", "least_change_taken_as_resolved": "26%"}, "refractive index": {"bar": "missed, with an error in a change of 4.1% among films, against a bar of 3.5% and 19% for predicting no change", "least_change_taken_as_resolved": "7%"}, "dielectric constant κ": {"bar": "missed, with an error in a change of 37% (45% among films), against a bar of 15% and 90% for predicting no change", "least_change_taken_as_resolved": "57%"}, "Tauc gap": {"bar": "missed, with an error in a change of 23%, against a bar of 9% and 39% for predicting no change", "least_change_taken_as_resolved": "26%"}, "mean bond length": {"bar": "missed, with an error in a change of 2.7% among films, against a bar of 2% and 22% for predicting no change", "least_change_taken_as_resolved": "4%"}, "mean coordination number": {"bar": "missed, with an error in a change of 13% (15% among films), against a bar of 10% and 69% for predicting no change", "least_change_taken_as_resolved": "17%"}}}, "caution": "Some of these results are doubtful; see the notes after them.", "atoms_in_the_cell": {"B": 13, "N": 7, "O": 57, "Si": 20, "Zr": 4}, "density_g_per_cm3": 2.58, "youngs_modulus_gpa": 69.284, "mean_coordination": 3.703, "mean_bond_length_angstrom": 1.616, "formation_energy_ev_per_atom": -2.655, "bulk_modulus_gpa": 45.029, "shear_modulus_gpa": 27.857, "failures": [], "structure_from_the_learned_potential": {"cubic_cell_side_angstrom": 11.025, "positions_angstrom": {"B": [[4.331, 4.834, 3.3], [7.369, 9.628, 5.474], [6.486, 1.984, 8.207], [0.005, 9.146, 10.949], [6.537, 9.348, 10.48], [1.35, 2.218, 1.701], [8.758, 3.644, 1.739], [10.279, 9.143, 3.557], [6.52, 7.536, 1.176], [0.221, 10.853, 1.863], [3.236, 9.347, 3.974], [6.4, 5.318, 0.283], [10.38, 4.293, 9.369]], "N": [[10.553, 10.525, 3.079], [4.155, 9.29, 4.834], [5.143, 9.536, 10.635], [6.969, 2.351, 9.549], [7.189, 8.256, 0.141], [0.702, 9.734, 0.993], [3.128, 5.326, 10.574]], "O": [[5.113, 1.426, 0.259], [2.026, 3.467, 8.88], [10.881, 8.718, 4.723], [7.198, 3.885, 4.993], [8.496, 4.812, 7.044], [8.205, 10.668, 5.147], [4.046, 10.014, 7.41], [9.896, 2.507, 4.186], [1.316, 5.36, 1.594], [0.66, 1.065, 1.411], [10.891, 4.455, 10.626], [5.351, 6.576, 9.095], [7.001, 2.619, 7.124], [8.829, 7.048, 8.473], [0.429, 4.795, 4.349], [10.107, 6.606, 6.141], [9.298, 8.384, 2.973], [0.421, 1.631, 8.19], [9.166, 0.936, 10.377], [7.726, 3.836, 2.534], [3.736, 4.573, 2.118], [5.514, 1.065, 8.024], [1.671, 6.931, 5.527], [7.541, 8.378, 4.924], [9.654, 10.577, 8.29], [3.644, 4.746, 4.468], [9.481, 3.298, 9.148], [8.672, 2.985, 0.607], [10.026, 6.591, 0.875], [2.912, 8.047, 0.925], [7.659, 5.548, 10.865], [4.53, 3.315, 9.352], [5.857, 4.071, 0.381], [2.794, 8.04, 8.945], [3.494, 0.394, 9.582], [0.035, 0.125, 6.182], [7.37, 10.12, 9.64], [5.932, 5.117, 6.917], [6.357, 9.762, 6.356], [8.115, 6.088, 3.79], [3.509, 5.291, 7.742], [1.456, 3.315, 6.373], [5.683, 6.441, 0.818], [2.965, 1.438, 7.3], [9.65, 9.398, 10.71], [10.666, 5.216, 8.398], [1.195, 2.727, 2.978], [1.242, 10.282, 8.562], [3.26, 10.738, 1.076], [10.088, 4.169, 2.12], [2.089, 2.955, 0.812], [5.649, 5.205, 3.322], [2.298, 9.427, 3.082], [4.811, 7.516, 6.701], [6.722, 7.81, 2.487], [0.53, 8.268, 7.361], [0.49, 8.237, 10.037]], "Si": [[2.354, 9.438, 1.428], [4.338, 11.019, 10.904], [7.141, 4.123, 6.577], [8.554, 2.411, 10.132], [1.735, 2.431, 7.676], [0.295, 7.657, 5.887], [8.92, 10.52, 9.73], [5.583, 2.765, 10.472], [4.945, 6.189, 7.601], [2.616, 4.551, 0.969], [7.946, 7.68, 3.545], [7.142, 4.798, 3.696], [3.305, 4.397, 9.184], [1.348, 8.665, 8.692], [9.506, 5.959, 7.49], [0.09, 0.106, 7.797], [10.879, 5.266, 0.981], [10.948, 3.539, 3.55], [4.848, 9.111, 6.323], [4.009, 0.459, 8.058]], "Zr": [[9.869, 0.58, 4.717], [2.049, 4.991, 5.525], [8.753, 7.199, 10.44], [4.012, 7.423, 10.393]]}}, "structure_relaxed_by_dft": {"cubic_cell_side_angstrom": 11.015, "positions_angstrom": {"B": [[4.318, 4.85, 3.321], [7.387, 9.607, 5.5], [6.482, 1.978, 8.196], [11.007, 9.126, 10.957], [6.538, 9.323, 10.455], [1.344, 2.221, 1.689], [8.74, 3.658, 1.727], [10.284, 9.151, 3.549], [6.53, 7.537, 1.151], [0.221, 10.851, 1.856], [3.281, 9.299, 3.963], [6.408, 5.31, 0.272], [10.368, 4.324, 9.365]], "N": [[10.563, 10.533, 3.081], [4.263, 9.258, 4.763], [5.146, 9.504, 10.661], [6.959, 2.348, 9.538], [7.191, 8.22, 0.089], [0.698, 9.703, 1.006], [3.123, 5.33, 10.569]], "O": [[5.093, 1.413, 0.254], [1.991, 3.476, 8.883], [10.868, 8.74, 4.733], [7.219, 3.885, 4.971], [8.471, 4.824, 7.04], [8.248, 10.635, 5.188], [4.025, 10.008, 7.351], [9.858, 2.511, 4.18], [1.311, 5.37, 1.611], [0.671, 1.064, 1.383], [10.876, 4.501, 10.624], [5.346, 6.543, 9.082], [7.014, 2.604, 7.109], [8.803, 7.086, 8.429], [0.426, 4.792, 4.36], [10.097, 6.604, 6.109], [9.31, 8.389, 2.965], [0.404, 1.613, 8.22], [9.167, 0.945, 10.334], [7.693, 3.879, 2.495], [3.737, 4.605, 2.129], [5.496, 1.07, 8.01], [1.675, 6.94, 5.494], [7.53, 8.375, 4.904], [9.641, 10.544, 8.266], [3.619, 4.723, 4.484], [9.477, 3.322, 9.142], [8.68, 2.972, 0.61], [9.991, 6.604, 0.917], [2.896, 8.011, 0.922], [7.672, 5.546, 10.842], [4.512, 3.31, 9.336], [5.862, 4.062, 0.367], [2.786, 8.023, 8.955], [3.49, 0.348, 9.569], [0.098, 0.107, 6.189], [7.353, 10.127, 9.627], [5.9, 5.081, 6.891], [6.375, 9.728, 6.392], [8.115, 6.102, 3.765], [3.487, 5.282, 7.736], [1.408, 3.298, 6.374], [5.693, 6.428, 0.82], [2.942, 1.442, 7.315], [9.632, 9.408, 10.711], [10.643, 5.256, 8.39], [1.171, 2.724, 2.971], [1.228, 10.246, 8.596], [3.257, 10.699, 1.089], [10.071, 4.177, 2.126], [2.099, 2.97, 0.82], [5.632, 5.235, 3.368], [2.311, 9.375, 3.098], [4.8, 7.499, 6.691], [6.739, 7.84, 2.451], [0.529, 8.232, 7.362], [0.445, 8.194, 10.035]], "Si": [[2.344, 9.404, 1.441], [4.331, 10.988, 10.903], [7.133, 4.109, 6.556], [8.55, 2.423, 10.116], [1.704, 2.427, 7.687], [0.294, 7.66, 5.87], [8.905, 10.512, 9.709], [5.567, 2.755, 10.458], [4.93, 6.167, 7.582], [2.616, 4.568, 0.981], [7.95, 7.694, 3.52], [7.135, 4.819, 3.687], [3.285, 4.392, 9.186], [1.33, 8.626, 8.703], [9.48, 5.98, 7.463], [0.096, 0.086, 7.807], [10.861, 5.288, 1.002], [10.923, 3.541, 3.557], [4.86, 9.091, 6.298], [3.998, 0.449, 8.042]], "Zr": [[9.892, 0.583, 4.746], [2.04, 4.992, 5.557], [8.787, 7.194, 10.405], [4.035, 7.424, 10.394]]}}, "notes_on_the_results": {"known_limit": "Over the 6 cells of amorphous Si₅₄B₃₅Zr₁₁ oxynitride with 11% N, 8 of the 78 B atoms have only two neighbours. The learned potential's fast quench often leaves such atoms, so boron's coordination here, and the properties that depend on it, needn't be a real glass's."}, "run_times": ["melt and quench on the learned potential PET-MAD-S 1.6 (with VASP's single points, to correct its pressure), 6 runs (101 atoms): 6,132 to 7,304 s each on 4 vCPUs (AMD EPYC).", "r²SCAN+rVV10 relaxation in VASP, 6 runs (101 atoms): 350 to 1,291 s each on 16 vCPUs (AMD EPYC, Intel Xeon).", "r²SCAN response to a field in VASP, 4 runs (101 atoms): 1,532 to 2,177 s each on 16 vCPUs (AMD EPYC).", "r²SCAN+rVV10 force constants in VASP, 4 runs (101 atoms): 395 to 684 s each on 16 vCPUs (AMD EPYC).", "r²SCAN+rVV10 elastic constants in VASP, 6 runs (101 atoms): 622 to 2,569 s each on 16 vCPUs (AMD EPYC, Intel Xeon).", "HSE06 levels in VASP, 4 runs (101 atoms): 143 to 188 s each on 16 vCPUs (AMD EPYC).", "r²SCAN optical spectrum in VASP, 4 runs (101 atoms): 435 to 969 s each on 16 vCPUs (AMD EPYC).", "r²SCAN response to a field in VASP (again, by damped steps, as the Born charges had missed their sum rule), 2 runs (101 atoms): 1,856 to 1,868 s each on 16 vCPUs (Intel Xeon)."]}